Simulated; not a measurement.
{"material": "CuTe on AlGaAs₂(001)", "family": "metallic compounds on III–V and II–VI semiconductors", "design": {"semiconductor": "AlGaAs2", "face": "(001)", "contact": "CuTe"}, "name": "CuTe on AlGaAs₂(001)", "semiconductor": "AlGaAs2", "semiconductor_face": "(001)", "contact": "CuTe", "contact_structure": "relaxed from COD 1526237", "contact_space_group": "Pmmn", "spin": "none, so any magnetic order is left out", "terminating_element": null, "segregated_element": null, "method": "Periodic cells of alternating semiconductor and contact, each with two interfaces and its own orientation of the contact, which takes the strain. The learned potential PET-MAD chose each cell's endings and arrangement. Our DFT code then relaxed all but the semiconductor's middle in r²SCAN (with that build's own PAW datasets, at 480 eV). That build's own runs of the bulk crystals set its energies and levels against tables of the crystals' lattices, energies of formation and HSE06 band edges. Those tables and the comparison with measurements were made beforehand, with older builds of our DFT code. The potential searched the cell twice, on slabs with 6 and with 12 Å of the contact, and the first structure was kept unless the second was over 0.02 J/m² lower by that potential. A barrier joins r²SCAN's Fermi level to the bulk's HSE06 band edges through the electrostatic potential in that middle, with spin–orbit coupling in the valence edge. It and the interface energy are means of the cell's two interfaces. The interface energy is against the bulk semiconductor and the strained contact, whose strain energy is the learned potential's, at the chemical potentials given, which are in the middle of any range that is left free, and against the pure element for any added atoms. That with no reservoir has each cell at the potentials that favour it least, of those that the two crystals allow with the difference between the two mixed elements held as given. A relaxation has settled once its forces are under 0.12 eV/Å and the next step promises under 0.03 eV, or once they are under 0.35 eV/Å and two steps have gained under 0.03 eV.", "check_against_measurements": {"summary": "This method failed its comparison with measurements on such contacts. Against 47 published barriers of cleanly laid contacts on III–V crystals, nearly all pure metals and two on an antimony-covered face, it was 0.30 eV off (root mean square), and 0.19 eV too low on average. The difference between two contacts on one crystal was 0.22 eV off, which is worse than the 0.17 eV of predicting none, though the difference between two semiconductors under one metal did beat that. These compounds, the ordered alloys and interface energies are unchecked. So these values are this method's, and aren't known to be a real contact's.", "properties": {}}, "notes": ["arsenic's chemical potential is against its layers as r²SCAN relaxed them, which lie much further apart than in grey arsenic", "every interface is clean and at 0 K; the search lets the outer 3 to 4 Å of each crystal mix, which for a reactive metal can take up most or all of the contact, as that may be only 11 Å thick", "the search is short and can miss the lowest arrangement, and the barriers have no image lowering or band bending", "the k-mesh is shifted to leave out the zone's centre, so states at a band's very edge aren't sampled; a negative barrier means that the Fermi level lies in the band, and its size is rough", "VASP supplied the band edges' small steps from the k-mesh to the true extrema, and the spin–orbit shift", "the two mixed elements' chemical potentials differ as the energies of formation of AlAs and GaAs do, or as nearly as the contact allows", "AlGaAs₂ is an ordered crystal, which stands for the alloy with equal parts", "a parent compound's calculated gap is 0.2 to 0.4 eV too narrow, so this crystal's is probably narrower than the real alloy's"], "caution": "Some of these results are doubtful; see the notes after them.", "electron_barrier_eV": 0.77, "hole_barrier_eV": 0.97, "hse06_band_gap_eV": 1.74, "interface_energy_J_per_m2": -0.0, "interface_energy_with_no_reservoir_J_per_m2": 0.33, "values_are": "means over the cells", "cells_without_a_result": 0, "barrier_standard_error_eV": 0.39, "barrier_standard_error_is": "from the difference between a cell's two interfaces", "chemical_potentials_against_the_elements_eV": {"Al": -0.79, "Ga": -0.45, "As": -0.45, "Cu": -0.08, "Te": -0.08}, "cells": [{"contact_face": "(001)", "contact_strains_percent": [5.6, 0.7], "area_angstrom2": 96.7, "formula": "Al30As54Cu29Ga31Te41", "electron_barrier_eV": 0.77, "hole_barrier_eV": 0.97, "interface_energy_J_per_m2": -0.0, "rough_electron_barriers_at_the_semiconductors_upper_and_lower_faces_from_the_field_in_its_middle_eV": [0.38, 1.16], "k_mesh": [4, 2, 1], "largest_force_eV_per_angstrom": 0.103, "relaxation_settled": true, "thickest_mixed_layer_angstrom": 1.4, "contact_atoms": 70, "contact_atoms_over_3.6_angstrom_from_the_semiconductors": 56, "structure_from_the_learned_potential": {"lattice_angstrom": [[-8.029, -0.0, 0.0], [-4.015, -12.044, 0.0], [2.764, -3.207, 47.054]], "species": ["Te", "Te", "Te", "Te", "Te", "Te", "Te", "Cu", "Te", "Te", "Te", "Te", "Te", "Te", "Ga", "Ga", "Ga", "Ga", "Ga", "Ga", "As", "As", "As", "As", "As", "As", "Al", "Al", "Al", "Al", "Al", "Al", "As", "As", "As", "As", "As", "As", "Ga", "Ga", "Ga", "Ga", "Ga", "Ga", "As", "As", "As", "As", "As", "As", "Al", "Al", "Al", "Al", "Al", "Al", "As", "As", "As", "As", "As", "As", "Ga", "Ga", "Ga", "Ga", "Ga", "Ga", "As", "As", "As", "As", "As", "As", "Al", "Al", "Al", "Al", "Al", "Al", "As", "As", "As", "As", "As", "As", "Ga", "Ga", "Ga", "Ga", "Ga", "Ga", "As", "As", "As", "As", "As", "As", "Al", "Al", "Al", "Al", "Al", "Al", "As", "As", "As", "As", "As", "As", "Ga", "Ga", "Ga", "Ga", "Ga", "Ga", "As", "As", "As", "As", "As", "As", "Al", "Al", "Al", "Al", "Al", "Al", "Te", "Te", "Te", "Te", "Te", "Te", "Te", "Ga", "Te", "Te", "Te", "Te", "Te", "Te", "Te", "Cu", "Cu", "Cu", "Cu", "Cu", "Cu", "Cu", "Cu", "Cu", "Cu", "Cu", "Cu", "Cu", "Cu", "Te", "Te", "Te", "Te", "Te", "Te", "Te", "Te", "Te", "Te", "Te", "Te", "Te", "Te", "Cu", "Cu", "Cu", "Cu", "Cu", "Cu", "Cu", "Cu", "Cu", "Cu", "Cu", "Cu", "Cu", "Cu"], "cartesian_positions_angstrom": [[-7.725, -5.495, -18.21], [-8.322, -10.625, -18.208], [-2.548, -7.192, -18.152], [-7.088, -0.251, -18.121], [-5.489, -8.929, -18.166], [-4.97, -3.814, -18.113], [-2.005, -2.037, -18.232], [-2.002, -2.015, -15.672], [-4.011, -10.028, -14.473], [-4.028, -6.017, -14.471], [-7.85, -2.016, -14.443], [-7.993, -10.013, -14.434], [-4.186, -1.986, -14.443], [-8.09, -6.03, -14.433], [-4.011, -8.024, -12.791], [-4.006, -12.007, -12.783], [-4.019, -4.038, -12.781], [-8.012, -12.002, -12.762], [-8.042, -4.042, -12.759], [-8.028, -8.022, -12.746], [-1.991, 0.0, -11.341], [-6.016, 0.009, -11.34], [-2.02, -3.999, -11.34], [-6.008, -8.018, -11.336], [-10.046, -8.026, -11.334], [-6.024, -4.01, -11.338], [-6.022, -2.0, -9.932], [-2.013, -6.015, -9.933], [-6.016, -10.028, -9.934], [-2.007, -1.999, -9.924], [-10.039, -10.03, -9.927], [-6.018, -6.015, -9.926], [-8.031, -6.017, -8.519], [-4.017, -2.001, -8.514], [-8.027, -10.033, -8.519], [-8.028, -2.006, -8.514], [-4.014, -6.015, -8.509], [-4.015, -10.036, -8.51], [-8.028, -8.025, -7.098], [-8.028, -4.014, -7.094], [-4.013, 0.007, -7.094], [-4.012, -4.008, -7.092], [-4.013, -8.026, -7.093], [-8.028, 0.002, -7.092], [-10.033, -8.029, -5.663], [-2.004, -4.014, -5.662], [-6.021, -8.029, -5.663], [-6.02, -4.014, -5.662], [-10.034, -12.044, -5.662], [-6.021, -12.044, -5.662], [-10.037, -10.037, -4.256], [-2.007, -6.022, -4.256], [-6.022, -10.037, -4.256], [-6.022, -6.022, -4.256], [-6.022, -2.007, -4.256], [-2.007, -2.007, -4.256], [-8.029, -10.037, -2.844], [-8.029, -6.022, -2.844], [-4.015, -10.037, -2.844], [-4.015, -6.022, -2.844], [-4.015, -2.007, -2.844], [-8.029, -2.007, -2.844], [-8.029, -8.029, -1.422], [-8.029, -4.015, -1.422], [-4.015, -8.029, -1.422], [-4.015, -4.015, -1.422], [-8.029, -12.044, -1.422], [0.0, 0.0, -1.422], [-10.037, -8.029, -0.0], [-2.007, -4.015, -0.0], [-6.022, -8.029, -0.0], [-6.022, -4.015, -0.0], [-10.037, -12.044, -0.0], [-6.022, -12.044, -0.0], [-10.037, -10.037, 1.411], [-2.007, -6.022, 1.411], [-6.022, -10.037, 1.411], [-6.022, -6.022, 1.411], [-6.022, -2.007, 1.411], [-2.007, -2.007, 1.411], [-8.029, -10.037, 2.822], [-8.029, -6.022, 2.822], [-4.015, -10.037, 2.822], [-4.015, -6.022, 2.822], [-4.015, -2.007, 2.822], [-8.029, -2.007, 2.822], [-8.029, -8.029, 4.245], [-8.029, -4.015, 4.245], [-4.015, -8.029, 4.245], [-4.015, -4.015, 4.245], [-8.029, -12.044, 4.245], [0.0, 0.0, 4.245], [-10.038, -8.034, 5.664], [-2.005, -4.028, 5.681], [-6.019, -8.036, 5.666], [-6.024, -4.034, 5.678], [-10.034, -12.037, 5.68], [-6.024, -12.032, 5.678], [-6.023, -2.015, 7.059], [-2.007, -2.005, 7.06], [-6.022, -6.048, 7.087], [-2.01, -6.048, 7.084], [-10.039, -10.02, 7.088], [-6.023, -10.021, 7.092], [-4.016, -2.031, 8.467], [-8.03, -1.995, 8.47], [-8.032, -6.074, 8.509], [-4.015, -6.062, 8.515], [-8.034, -10.002, 8.517], [-4.014, -10.016, 8.521], [-8.032, -4.024, 9.832], [-4.021, -0.009, 9.842], [-4.002, -4.036, 9.886], [-12.03, -12.038, 9.9], [-4.031, -8.038, 9.983], [-8.028, -8.033, 10.01], [-6.044, -4.0, 11.256], [-2.035, -0.041, 11.269], [-1.97, -4.04, 11.293], [-5.984, -0.001, 11.316], [-10.066, -8.035, 11.487], [-6.012, -8.039, 11.495], [-1.978, -2.034, 12.684], [-6.015, -2.024, 12.693], [-6.054, -5.905, 12.751], [-6.065, -10.17, 12.754], [-2.001, -5.958, 12.806], [-10.029, -10.106, 12.81], [-3.99, -2.162, 14.34], [-8.013, -1.939, 14.347], [-4.061, -10.678, 14.439], [-4.056, -5.37, 14.458], [-8.006, -5.753, 14.552], [-8.011, -10.309, 14.571], [-4.488, -8.06, 15.594], [-7.201, -8.018, 15.741], [-1.819, -4.28, 18.256], [-7.648, -7.889, 18.407], [-5.202, -11.303, 18.281], [-6.983, -2.669, 18.303], [-10.504, -9.667, 18.271], [-4.106, -0.926, 18.311], [-4.606, -5.932, 18.328], [-2.958, -2.627, 19.939], [-5.833, -4.306, 19.987], [-8.827, -6.035, 19.875], [-6.268, -9.573, 19.888], [-3.56, -7.804, 19.871], [-9.31, -11.339, 19.952], [-8.089, -0.938, 19.932], [-3.212, -5.176, 20.423], [-5.95, -6.882, 20.344], [-9.337, -8.863, 20.474], [-2.686, -0.083, 20.378], [-3.788, -10.396, 20.448], [-5.534, -1.795, 20.402], [-8.4, -3.5, 20.392], [-4.364, -3.48, 22.032], [-7.317, -5.326, 21.932], [-10.126, -6.941, 21.987], [-7.792, -10.341, 21.943], [-5.008, -8.666, 21.989], [-6.717, -0.113, 22.043], [-1.509, -1.778, 22.007], [-1.816, -4.39, 25.199], [-4.704, -6.094, 25.19], [-7.576, -7.781, 25.24], [-5.274, -11.259, 25.181], [-10.409, -9.553, 25.172], [-4.124, -0.918, 25.175], [-6.977, -2.708, 25.223], [-3.019, -2.678, 26.772], [-5.673, -4.307, 26.842], [-8.878, -6.177, 26.852], [-6.461, -9.565, 26.793], [-3.492, -7.806, 26.768], [-9.276, -11.263, 26.832], [-8.096, -0.924, 26.776], [-3.265, -5.244, 27.306], [-6.062, -6.967, 27.261], [-9.032, -8.721, 27.302], [-2.705, -0.082, 27.248], [-3.804, -10.404, 27.237], [-5.518, -1.766, 27.283], [-8.465, -3.517, 27.257]]}, "structure_relaxed_in_r2scan": {"lattice_angstrom": [[-8.029, 0.0, 0.0], [-4.015, -12.044, 0.0], [2.762, -3.206, 47.115]], "species": ["Te", "Te", "Te", "Te", "Te", "Te", "Te", "Cu", "Te", "Te", "Te", "Te", "Te", "Te", "Ga", "Ga", "Ga", "Ga", "Ga", "Ga", "As", "As", "As", "As", "As", "As", "Al", "Al", "Al", "Al", "Al", "Al", "As", "As", "As", "As", "As", "As", "Ga", "Ga", "Ga", "Ga", "Ga", "Ga", "As", "As", "As", "As", "As", "As", "Al", "Al", "Al", "Al", "Al", "Al", "As", "As", "As", "As", "As", "As", "Ga", "Ga", "Ga", "Ga", "Ga", "Ga", "As", "As", "As", "As", "As", "As", "Al", "Al", "Al", "Al", "Al", "Al", "As", "As", "As", "As", "As", "As", "Ga", "Ga", "Ga", "Ga", "Ga", "Ga", "As", "As", "As", "As", "As", "As", "Al", "Al", "Al", "Al", "Al", "Al", "As", "As", "As", "As", "As", "As", "Ga", "Ga", "Ga", "Ga", "Ga", "Ga", "As", "As", "As", "As", "As", "As", "Al", "Al", "Al", "Al", "Al", "Al", "Te", "Te", "Te", "Te", "Te", "Te", "Te", "Ga", "Te", "Te", "Te", "Te", "Te", "Te", "Te", "Cu", "Cu", "Cu", "Cu", "Cu", "Cu", "Cu", "Cu", "Cu", "Cu", "Cu", "Cu", "Cu", "Cu", "Te", "Te", "Te", "Te", "Te", "Te", "Te", "Te", "Te", "Te", "Te", "Te", "Te", "Te", "Cu", "Cu", "Cu", "Cu", "Cu", "Cu", "Cu", "Cu", "Cu", "Cu", "Cu", "Cu", "Cu", "Cu"], "cartesian_positions_angstrom": [[-7.718, -5.494, -18.237], [-8.33, -10.625, -18.243], [-2.51, -7.163, -18.202], [-7.083, -0.229, -18.159], [-5.521, -8.955, -18.216], [-4.963, -3.828, -18.151], [-2.008, -2.038, -18.233], [-2.007, -2.012, -15.693], [-4.002, -10.022, -14.457], [-4.023, -6.025, -14.457], [-7.874, -2.021, -14.448], [-7.996, -10.0, -14.406], [-4.17, -1.984, -14.449], [-8.076, -6.045, -14.402], [-4.013, -8.024, -12.784], [-4.011, -12.022, -12.795], [-4.018, -4.025, -12.795], [-8.011, -12.015, -12.77], [-8.047, -4.031, -12.767], [-8.03, -8.024, -12.724], [-1.992, -0.0, -11.344], [-6.019, 0.006, -11.349], [-2.023, -4.003, -11.342], [-6.007, -8.021, -11.324], [-10.052, -8.028, -11.322], [-6.024, -4.011, -11.348], [-6.022, -2.002, -9.942], [-2.015, -6.015, -9.933], [-6.015, -10.034, -9.934], [-2.007, -2.002, -9.931], [-10.042, -10.037, -9.929], [-6.016, -6.013, -9.93], [-8.031, -6.016, -8.512], [-4.017, -2.001, -8.509], [-8.027, -10.036, -8.512], [-8.027, -2.006, -8.509], [-4.015, -6.013, -8.5], [-4.015, -10.039, -8.5], [-8.029, -8.026, -7.1], [-8.028, -4.013, -7.096], [-4.015, 0.005, -7.096], [-4.014, -4.007, -7.092], [-4.014, -8.027, -7.094], [-8.03, -0.002, -7.092], [-10.035, -8.029, -5.663], [-2.005, -4.013, -5.661], [-6.023, -8.029, -5.663], [-6.022, -4.013, -5.661], [-10.036, -12.044, -5.661], [-6.023, -12.045, -5.661], [-10.037, -10.037, -4.256], [-2.007, -6.022, -4.256], [-6.022, -10.037, -4.256], [-6.022, -6.022, -4.256], [-6.022, -2.007, -4.256], [-2.007, -2.007, -4.256], [-8.029, -10.037, -2.844], [-8.029, -6.022, -2.844], [-4.015, -10.037, -2.844], [-4.015, -6.022, -2.844], [-4.015, -2.007, -2.844], [-8.029, -2.007, -2.844], [-8.029, -8.029, -1.422], [-8.029, -4.015, -1.422], [-4.015, -8.029, -1.422], [-4.015, -4.015, -1.422], [-8.029, -12.044, -1.422], [0.0, 0.0, -1.422], [-10.037, -8.029, 0.0], [-2.007, -4.015, 0.0], [-6.022, -8.029, 0.0], [-6.022, -4.015, 0.0], [-10.037, -12.044, 0.0], [-6.022, -12.044, 0.0], [-10.037, -10.037, 1.411], [-2.007, -6.022, 1.411], [-6.022, -10.037, 1.411], [-6.022, -6.022, 1.411], [-6.022, -2.007, 1.411], [-2.007, -2.007, 1.411], [-8.029, -10.037, 2.822], [-8.029, -6.022, 2.822], [-4.015, -10.037, 2.822], [-4.015, -6.022, 2.822], [-4.015, -2.007, 2.822], [-8.029, -2.007, 2.822], [-8.029, -8.029, 4.245], [-8.029, -4.015, 4.245], [-4.015, -8.029, 4.245], [-4.015, -4.015, 4.245], [-8.029, -12.044, 4.245], [0.0, 0.0, 4.245], [-10.038, -8.032, 5.664], [-2.005, -4.026, 5.68], [-6.02, -8.034, 5.667], [-6.024, -4.031, 5.677], [-10.034, -12.034, 5.68], [-6.024, -12.03, 5.678], [-6.021, -2.013, 7.064], [-2.005, -2.003, 7.065], [-6.019, -6.044, 7.088], [-2.007, -6.044, 7.087], [-10.036, -10.019, 7.092], [-6.021, -10.02, 7.096], [-4.013, -2.026, 8.475], [-8.026, -1.991, 8.478], [-8.028, -6.065, 8.511], [-4.012, -6.055, 8.518], [-8.03, -10.0, 8.523], [-4.011, -10.013, 8.524], [-8.031, -4.02, 9.847], [-4.021, -0.006, 9.86], [-4.001, -4.032, 9.897], [-12.029, -12.034, 9.912], [-4.022, -8.032, 9.984], [-8.02, -8.025, 10.01], [-6.041, -3.995, 11.261], [-2.029, -0.025, 11.273], [-1.973, -4.032, 11.296], [-5.988, 0.008, 11.32], [-10.053, -8.021, 11.472], [-6.004, -8.024, 11.482], [-1.972, -2.022, 12.693], [-6.031, -2.017, 12.705], [-6.032, -5.907, 12.763], [-6.038, -10.141, 12.758], [-1.997, -5.958, 12.81], [-10.017, -10.082, 12.807], [-3.994, -2.117, 14.333], [-8.022, -2.002, 14.356], [-4.036, -10.635, 14.414], [-4.041, -5.347, 14.453], [-7.993, -5.767, 14.544], [-7.992, -10.308, 14.549], [-4.481, -8.03, 15.665], [-7.203, -8.022, 15.779], [-1.751, -4.235, 18.223], [-7.741, -7.991, 18.389], [-5.133, -11.279, 18.263], [-7.086, -2.762, 18.28], [-10.521, -9.7, 18.267], [-4.093, -0.882, 18.314], [-4.617, -5.921, 18.304], [-2.952, -2.596, 19.893], [-5.867, -4.338, 19.96], [-8.844, -6.098, 19.816], [-6.21, -9.53, 19.835], [-3.578, -7.78, 19.817], [-9.336, -11.36, 19.954], [-8.078, -0.957, 19.886], [-3.172, -5.129, 20.384], [-6.022, -6.926, 20.258], [-9.461, -8.93, 20.574], [-2.647, -0.045, 20.339], [-3.769, -10.389, 20.493], [-5.564, -1.818, 20.345], [-8.444, -3.534, 20.431], [-4.376, -3.465, 21.958], [-7.342, -5.382, 21.875], [-10.176, -6.925, 21.954], [-7.759, -10.335, 21.884], [-4.993, -8.618, 21.948], [-6.75, -0.182, 22.014], [-1.509, -1.756, 21.969], [-1.808, -4.386, 25.236], [-4.718, -6.089, 25.24], [-7.549, -7.759, 25.291], [-5.272, -11.259, 25.216], [-10.432, -9.579, 25.209], [-4.097, -0.883, 25.208], [-7.013, -2.741, 25.274], [-3.04, -2.677, 26.779], [-5.668, -4.293, 26.874], [-8.895, -6.187, 26.871], [-6.427, -9.539, 26.807], [-3.479, -7.799, 26.782], [-9.279, -11.261, 26.864], [-8.118, -0.942, 26.789], [-3.265, -5.239, 27.356], [-6.051, -6.934, 27.323], [-9.04, -8.73, 27.328], [-2.711, -0.078, 27.29], [-3.804, -10.4, 27.279], [-5.512, -1.75, 27.303], [-8.486, -3.552, 27.318]]}}], "notes_on_the_results": {"notes": ["a negative interface energy may mean that the two crystals gain by reacting, or may come from where a free chemical potential was put in its range. The barrier is that of the arrangements found, and another search could give a different one", "the search could add or remove atoms at the chemical potentials given, as if from a reservoir, and the interface energy includes what that gained; had the two crystals been their only source, with pure elements left over or the alloy's proportions shifted, the same cells would give 0.33 J/m², or less if those elements reacted in turn", "the learned potential has this contact's own cell up to 4% from r²SCAN's, so its choice of cells, and the strain energy that the interface energy rests on, are less sure", "along (001) this ordered alloy is a stack of pure planes, and the search tried only three of each face's four endings, so which parent compound's layer meets the contact, and a surplus of up to a plane, may come from that limit or from only a slight preference"]}, "run_times": ["structure search with the learned potential PET-MAD, 2 runs (157 to 158 atoms): 823 to 1,527 s each on 16 vCPUs (AMD EPYC).", "structure search with the learned potential PET-MAD, 2 runs (166 to 185 atoms): 1,000 to 1,039 s each on 16 vCPUs (Intel Xeon).", "r²SCAN relaxation of a contact's cell in our DFT code (185 atoms): 592 s on 32 vCPUs (Intel Xeon).", "r²SCAN single point of a contact's cell in our DFT code (185 atoms): 98 s on 32 vCPUs (Intel Xeon).", "r²SCAN single point of the bulk semiconductor in our DFT code (4 atoms): 3 s on 16 vCPUs (AMD EPYC).", "r²SCAN single points of the bulk references in our DFT code, 5 runs (1 to 4 atoms): 4 to 28 s each on 8 vCPUs (AMD EPYC, Intel Xeon).", "r²SCAN single points of the bulk references in our DFT code, 2 runs (1 to 3 atoms): 5 to 6 s each on 16 vCPUs (AMD EPYC)."]}